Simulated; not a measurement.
{"property": "core-level binding energies and their shifts (XPS)", "surface": "hydroxylated monoclinic HfO₂(-111), with 2.3 terminal OH and 2.3 bridging OH per nm²", "species": "Si2H6 (disilane), adsorbed whole. 1 of its Si is bonded to 1 O of the surface; 2 of its H are each bonded to 1 Hf of the surface.", "structure_from": "r²SCAN+rVV10 in our DFT code relaxed it, after a search with a learned potential. It's the lowest structure found in which the adsorbate stays whole, and its reactions, which may lead lower, weren't searched for. In that functional it lies at -0.75 eV from the clean slab and the free adsorbate.", "series": ["Core levels after adsorption of Si2H6 on hydroxylated crystalline oxides, changing the oxide", "Core levels after adsorption of Si2H6 on hydroxylated HfO₂, changing its form and face", "Core levels after adsorption of Si2H6 on the metals, nitrides and oxides that meet in selective deposition, changing the surface", "Core levels after adsorption of Si2H6 on monoclinic HfO₂(-111), changing how the surface is ended"], "slab": "The slab was cut from the bulk crystal, with 3 trilayers, of which the lowest is held. Water was split on it, at places that were sought with the learned potential PET-MAD and ranked in r²SCAN+rVV10. Its back has the same ending, which is held too. Here its cell has 18 H, 78 O, 36 Hf and 2 Si in all, on 1.31 nm², which makes 0.76 of the added species per nm². A terminal OH can lean over to bridge two Hf at almost no change of energy, so an adsorbate can move it. On the like face of ZrO₂ every OH is bridging.", "definition": "A binding energy is the energy that takes one electron out of that atom's core shell, with the other electrons relaxed and the nuclei held, as in the main line of an X-ray photoelectron spectrum (XPS). It counts from the clean face's vacuum level, with the substrate's own lines held where they are on the clean face, as spectra are aligned in practice. A measured spectrum counts from the sample's Fermi level, and so lies several eV lower, so it's the distances between the lines here, the substrate's included, that compare with one. A shift is this line less the other, so that a positive one is a higher binding energy. Its initial-state part is the change in the depth of the shell's Kohn–Sham level without a hole, and its final-state part is the rest, which is negative where the hole is better screened. Satellites, multiplets and vibrations are left out.", "method": "Plane-wave PAW DFT in VASP 6.6.1, in r²SCAN, HSE06 and PBEsol, all on that one structure, with a cutoff of 450 eV, real-space projectors, Gaussian smearing of 0.05 eV, the Γ point, and the Coulomb kernel cut off across the vacuum. The PAW files are H, O, Hf_sv_GW and Si_GW. Each energy is the difference of two self-consistent total energies, with and without the hole (ΔSCF). The hole is spherical and has no spin, and the rest of the core is frozen. The runs have no spin. The electron leaves the slab. Our own classical correction turns the thin slab, with a hole in every cell, into a thick solid with one hole. It treats the hole as a charge in a layered dielectric (after Komsa and Pasquarello, Phys. Rev. Lett. 110, 095505, 2013), whose permittivity is the slab's own answer to a field in r²SCAN. With a hole the bands' fillings are held, with few or no empty bands, so VASP's warnings of too few bands and of their order are expected. The energy is minimised until a step gains under 3 meV, or for at most 16 steps (twice, if those still gain over 30), in PBEsol from the ground state's orbitals, and then in each other functional from the last one's. That aims at the state which grows out of the ground state, though where the hole pulls an empty level down, electrons can drift into it. Charges are Bader's, from critic2, and count the hole's own. They're only a rough guide to a shift, since a hole makes its atom's basin swell, and the border between two atoms of one element moves easily. So a species' gain of Bader electrons overstates what the hole draws from the slab, most of all where its atom is bonded to the surface. A bond here is a distance within about 0.4 Å of the sum of two covalent radii. For H that is 0.3 Å, but one of the species' that bridges to the surface stays bonded until it's about a fifth further off than in the free molecule.", "scale": "The calculation gives only differences, so each functional is made to match one measured line of each element, which no shift depends on: Si 2p3/2 at 107.1 eV in SiH4 gas (our estimate from the 107.3 eV that Ozaki et al., 2016 give for Si 2p, which we take for the doublet's centre); O 1s at 539.9 eV in H2O gas (as given by Ozaki et al., 2016); Hf 4f7/2 at 14.2 eV from the Fermi level in hafnium (as given by the X-Ray Data Booklet), with HSE06 made to match r²SCAN on HfCl4 gas instead. ", "known_errors": "Our lab check was on OH, water and small molecules on oxides, half of them on TiO₂. r²SCAN missed 14 measured shifts between two lines of one element in one sample by 0.30 eV on average, or 11% of their mean size (HSE06 by 0.31 eV and PBEsol by 0.29 eV), and by 1.1 at most, and had the right sign in 14 of the 14 of 0.2 eV or more. It missed 4 distances between lines of unlike elements by 0.34 eV on average, or 0.16% (HSE06 by 0.26 eV and PBEsol by 0.53 eV), and by 0.5 at most. That met our own marks. It had no case like this one, with such a species on this sort of substrate, so these values' errors may be larger. A transition metal's own line in a compound is less sure: r²SCAN missed 6 measured shifts of Ti, Cr, Fe and Co between gases by 0.45 eV on average, or 18% (HSE06 by 0.30 eV). The scale of Hf is set in a metallic crystal, and carries over to other materials less well. On such scales r²SCAN's binding energies of gases were off from measurements by -0.1 to +0.1 eV for Sn, -1.2 to -0.3 eV for Ti, -1.1 to -0.3 eV for Cr, +0.3 to +0.4 eV for Fe and +0.2 to +0.9 eV for Co (at most 0.3%), and no other element was tested. A distance between such a line and another element's has that error too, and shifts between like compounds should be surer. On the molecules by which we chose the PAW files, r²SCAN's shifts differed on average from those of all-electron PySCF, whose whole core relaxes, by 0.18 eV for Si (7%; 6 molecules; 0.11 eV in the final-state part alone), 0.03 eV for O (2%; 8 molecules; 0.05 eV in the final-state part alone) and 0.04 eV for Hf (2%; 3 molecules; 0.25 eV in the final-state part alone). In tests on a few insulators and semiconductors, a line moved by 0.03 eV on average and 0.16 at most with the holes twice as far apart, at the same coverage (21 holes, in PBEsol); by 0.03 eV on average and 0.10 at most with a thicker slab (9 holes, in PBEsol); by 0.01 eV on average and 0.08 at most with a finer k-mesh (15 holes, in PBEsol); by 0.03 eV on average and 0.13 at most with a cutoff of 600 eV and exact projectors (9 holes, in r²SCAN). Between our thin slabs of one compound, the distance of the substrate's own lines from each other varies by up to about 0.4 eV (0.7 in SrTiO₃). No shift of a surface species from a free molecule was checked against measurements, and such a one also has the error of the face's vacuum level. The lines are for this coverage, and include the field of the species in the other cells. In three PBEsol tests outside metals, a quarter of the coverage moved a line by 0.14 to 0.37 eV, or 14 to 27% of the species' change to the vacuum level. A line also depends on its structure: bonds 0.02 Å shorter moved one molecule's Hf 4f by 0.22 eV.", "substrate": {"about": "Its own lines are of a hole on one atom near the clean slab's middle, which is only 5 Å under its outermost atoms, moved by their initial-state shifts to the mean of that element's atoms there.", "binding_energy_eV": {"Hf 4f7/2": {"r²SCAN": 21.33, "HSE06": 21.31, "PBEsol": 20.97}, "O 1s": {"r²SCAN": 535.2, "HSE06": 535.2, "PBEsol": 535.35}}, "standard_deviation_of_those_atoms'_levels_in_r²SCAN_eV": {"Hf": 0.05, "O": 0.21}, "electronic_permittivity_in_the_slab's_middle_in_r²SCAN": 4.5, "change_of_the_vacuum_level_from_the_clean_face's_in_r²SCAN_eV": 0.27}, "lines": [{"line": "Si 2p3/2", "atom": "Si1", "which_is": "Si in Si2H6, bonded to 3 H and Si, and to O of the surface", "atoms_like_it_with_itself": 1, "bond_lengths_ang": {"H": [1.49, 1.62, 1.72], "Si": [2.34], "surface O": [1.72]}, "height_over_the_clean_face's_outermost_heavy_atom_ang": 0.5, "binding_energy_eV": {"r²SCAN": 105.72, "HSE06": 105.82, "PBEsol": 105.67}, "shifts": [{"from": "free Si2H6's Si bonded to 3 H and Si", "eV": {"r²SCAN": -0.86, "HSE06": -0.78, "PBEsol": -0.95}, "initial-state_part_in_r²SCAN_eV": 0.73, "final-state_part_in_r²SCAN_eV": -1.59}], "in_r²SCAN": {"bader_charge_without_and_with_the_hole_e": [2.07, 1.21], "species'_gain_of_bader_electrons_with_the_hole": 0.36, "correction_for_the_hole's_images_already_included_eV": 2.59}}, {"line": "Si 2p3/2", "atom": "Si2", "which_is": "Si in Si2H6, bonded to 3 H and Si", "atoms_like_it_with_itself": 1, "bond_lengths_ang": {"H": [1.49, 1.49, 1.49], "Si": [2.34]}, "height_over_the_clean_face's_outermost_heavy_atom_ang": 1.7, "binding_energy_eV": {"r²SCAN": 104.72, "HSE06": 104.78, "PBEsol": 104.74}, "shifts": [{"from": "free Si2H6's Si bonded to 3 H and Si", "eV": {"r²SCAN": -1.86, "HSE06": -1.81, "PBEsol": -1.88}, "initial-state_part_in_r²SCAN_eV": -0.51, "final-state_part_in_r²SCAN_eV": -1.35}], "in_r²SCAN": {"bader_charge_without_and_with_the_hole_e": [1.99, 0.89], "species'_gain_of_bader_electrons_with_the_hole": 0.19, "correction_for_the_hole's_images_already_included_eV": 2.75}}, {"line": "O 1s", "atom": "O3", "which_is": "surface O bonded to 3 Hf, and to Si of the species", "atoms_like_it_with_itself": 1, "bond_lengths_ang": {"Hf": [2.25, 2.3, 2.39], "species Si": [1.72]}, "height_over_the_clean_face's_outermost_heavy_atom_ang": -1.2, "binding_energy_eV": {"r²SCAN": 536.04, "HSE06": 536.03, "PBEsol": 536.11}, "shifts": [{"from": "the substrate's own line", "eV": {"r²SCAN": 0.84, "HSE06": 0.84, "PBEsol": 0.77}, "initial-state_part_in_r²SCAN_eV": 0.53, "final-state_part_in_r²SCAN_eV": 0.31}], "in_r²SCAN": {"bader_charge_without_and_with_the_hole_e": [-1.51, -0.92], "correction_for_the_hole's_images_already_included_eV": 2.41}}, {"line": "Hf 4f7/2", "atom": "Hf4", "which_is": "surface Hf bonded to 6 O and H", "atoms_like_it_with_itself": 2, "bond_lengths_ang": {"O": [2.0, 2.08, 2.13, 2.16, 2.17, 2.3], "H": [2.07]}, "height_over_the_clean_face's_outermost_heavy_atom_ang": -1.6, "binding_energy_eV": {"r²SCAN": 21.34, "HSE06": 21.33, "PBEsol": 20.98}, "shifts": [{"from": "the substrate's own line", "eV": {"r²SCAN": 0.02, "HSE06": 0.02, "PBEsol": 0.01}, "initial-state_part_in_r²SCAN_eV": 0.02, "final-state_part_in_r²SCAN_eV": 0.0}], "in_r²SCAN": {"bader_charge_without_and_with_the_hole_e": [2.6, 2.69], "correction_for_the_hole's_images_already_included_eV": 2.36}}], "agreement_of_the_functionals": {"shifts_whose_sign_they_agree_on": 3, "shifts_whose_sign_they_disagree_on": 0, "other_shifts_within_0.1_eV_of_zero_in_one_or_more": 1, "their_mean_span": "0.08 eV, or 9% of the shifts' mean size"}, "clean_face's_top_atoms'_binding_energies_in_r²SCAN_eV": ["O bonded to H and Hf, 0.0 Å deep: 535.96", "Hf bonded to 7 O, 1.9 Å deep: 21.28", "Hf bonded to 7 O, 2.2 Å deep: 21.59", "O bonded to H and 2 Hf, 0.6 Å deep: 536.22", "O bonded to 3 Hf, 1.3 Å deep: 534.75", "O bonded to 3 Hf, 1.2 Å deep: 535.15", "Hf bonded to 6 O, 1.9 Å deep: 21.52", "O bonded to 4 Hf, 2.8 Å deep: 535.51", "O bonded to 3 Hf, 2.0 Å deep: 534.75", "O bonded to 3 Hf, 1.7 Å deep: 535.11", "O bonded to 3 Hf, 3.2 Å deep: 535.19"], "structure": {"about": "In Å, with z along the outward normal. The atoms with lines are numbered, and the rest of the species and the slab's nearest atoms follow.", "cell_ang": [[11.87, 0.0, 0.0], [-4.945, 11.033, 0.0], [0.0, 0.0, 24.0]], "atoms": ["Si1 0.00 0.00 0.00", "Si2 2.02 -0.12 1.17", "O3 -0.47 0.12 -1.65", "Hf4 0.42 2.19 -2.09", "H -0.01 1.72 -0.13", "H -0.02 -1.61 -0.21", "H -1.10 0.02 1.01", "H 3.09 -0.83 0.41", "H 1.74 -0.95 2.38", "H 2.53 1.20 1.62", "H -2.48 0.08 0.23", "O 1.66 3.71 -2.49", "O 1.34 1.10 -3.61", "O -1.38 2.08 -3.23", "O 2.22 1.37 -1.21", "O -0.68 4.02 -1.68", "Hf -0.10 -1.98 -2.35", "Hf -2.69 0.54 -2.43", "O -3.07 0.02 -0.53", "H 2.71 2.12 -0.76", "O -2.12 -1.40 -3.09", "O -1.36 -3.51 -1.66", "O 1.91 -1.32 -2.24", "H 3.45 -3.77 0.09", "O 4.94 0.26 -1.69", "O 2.70 -3.78 -0.51", "O 1.00 -3.73 -2.49", "H 4.14 3.61 0.07", "O 3.37 3.64 -0.51", "Hf 3.12 0.28 -2.75", "Hf 0.55 5.54 -2.43", "Hf -2.47 3.96 -2.72", "O 0.28 2.69 -5.58", "H -3.70 -1.59 -0.73"]}, "run_times": ["the ground state of a slab in VASP, in PBEsol and then r²SCAN and then HSE06, with its answer to a field (134 atoms): 4,281 s on 16 vCPUs (AMD EPYC).", "a core hole of a slab in VASP, in PBEsol and then r²SCAN and then HSE06, 4 runs (134 atoms): 2,121 to 2,933 s each on 16 vCPUs (AMD EPYC)."]}